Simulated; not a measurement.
{"formula": "Bi2InTaO7", "space_group": "Imma", "property": "orbital make-up of the electronic states", "method": {"name": "r²SCAN, with Löwdin's projections of the states", "program": "our DFT code", "known_error": "In our tests on 61 crystals, our DFT code and VASP agreed within 0.05 eV on a centre and 1 point on a share nine times in ten, but another choice of orbitals often changes a share by 10 to 60% of itself, and typically moves a centre by 0.1 eV, or by 0.3 for an early metal's d and 0.7 for a metal's p."}, "notes": ["Our DFT code projects the states on free atoms' orbitals, made orthogonal by Löwdin's method, and our own script averages over energy, so counts and shares are approximate.", "A shell's centre is the mean energy of the middle 80% of its filled states, over all its element's atoms, and its marks are the means around their 10% and 90% points. Its count includes its share of the bonds, so a formally empty shell has one too.", "What a shell has below the lowest energy that is counted, as in the 2s bands of N, O and F, is left out, so its count can be short.", "Energies are from the valence-band top, and states are counted down to −12 eV, or −17 for Bi 6s and In 5s. A shell may have gaps between its marks, so its centre is a mean and needn't be a level. Weight in a distant band can pull a mark far out, and the centre too.", "The shares of the highest filled and the lowest empty state are means over any states that are degenerate with them. Those within 0.3 eV can differ, since a flatter band nearby can outweigh that state.", "The rest of the states lies in shells that aren't named, such as most elements' outer s, or in no orbital, as between the atoms. Most metals' empty p shells aren't projected on, so their neighbours' counts and shares take in part of that weight.", "These states are calculated without spin–orbit coupling, which would split Bi 6p, In 5p and Ta 5d.", "The remaining notes are on the crystal's structure and ground state.", "With spin–orbit coupling a gap in r²SCAN is usually too narrow, so it needn't be nearer the real one than the gap without."], "structure": {"cell": {"a": 7.487, "b": 7.577, "c": 10.688}, "sites": [["Bi", "4a", 0, 0, 0], ["Bi", "4c", 0.25, 0.25, 0.25], ["In", "4d", 0.25, 0.25, 0.75], ["Ta", "4b", 0, 0, 0.5], ["O", "4e", 0, 0.25, 0.1296], ["O", "4e", 0, 0.25, 0.4536], ["O", "4e", 0, 0.25, 0.8493], ["O", "16j", 0.1947, 0.0258, 0.6258]], "relaxed_in": "r²SCAN", "starting_structure": "a calculated one from the Materials Project"}, "values": {"filled_shells": {"Bi 6s": {"electrons_per_atom": 1.8, "centre_eV": -8.38, "lower_mark_eV": -9.9, "upper_mark_eV": -0.6}, "Bi 6p": {"electrons_per_atom": 1.2, "centre_eV": -3.81, "lower_mark_eV": -5.1, "upper_mark_eV": -2.0}, "In 5s": {"electrons_per_atom": 0.5, "centre_eV": -4.91, "lower_mark_eV": -5.7, "upper_mark_eV": -2.7}, "In 5p": {"electrons_per_atom": 0.7, "centre_eV": -3.36, "lower_mark_eV": -5.2, "upper_mark_eV": -1.6}, "Ta 5d": {"electrons_per_atom": 2.3, "centre_eV": -4.13, "lower_mark_eV": -5.7, "upper_mark_eV": -2.0}, "O 2p": {"electrons_per_atom": 5.0, "centre_eV": -2.56, "lower_mark_eV": -5.1, "upper_mark_eV": -0.6}}, "shares_within_0.3_eV_of_the_valence_band_top_percent": {"O 2p": 80, "Bi 6s": 16, "Ta 5d": 1, "Bi 6p": 1, "the rest": 2}, "shares_within_0.3_eV_of_the_conduction_band_bottom_percent": {"Bi 6p": 62, "Ta 5d": 16, "O 2p": 10, "In 5p": 3, "the rest": 8}, "shares_of_the_highest_filled_state_percent": {"O 2p": 82, "Bi 6s": 16, "the rest": 2}, "shares_of_the_lowest_empty_state_percent": {"Bi 6p": 65, "Ta 5d": 15, "O 2p": 7, "In 5p": 5, "the rest": 9}}, "ground_state": {"method": "r²SCAN", "program": "our DFT code", "energy_above_hull_meV_per_atom": 54, "magnetic_order": "none"}, "notes_on_the_results": {"notes": ["The remaining notes are on the crystal's structure and ground state.", "Without spin–orbit coupling, a wide gap in r²SCAN of an oxide of Bi is typically within about 10% of the measured edge of absorption."]}, "run_times": {"this_property": ["Our DFT code, r²SCAN single point with density of states (22 atoms, 5×5×5 k-mesh, 11×11×11 k-mesh for the density of states): 56 s on 16 vCPUs (AMD EPYC)."]}}